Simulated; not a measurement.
{"formula": "ZnCo2SbO6", "space_group": "P1", "property": "refractive index and optical absorption", "method": {"name": "r²SCAN+U by independent particles, moved to HSE06's gap, without excitons, local fields, phonons or spin–orbit coupling", "program": "dft", "known_error": "We have no test on magnets, and in our tests on 54 other crystals with direct gaps over 1.2 eV, it missed the refractive index measured below the gap by 3% on average."}, "notes": ["The onsets share the error of HSE06's gap. In our tests on 44 magnetic insulators of 3d metals, HSE06 missed the measured gap, mostly an edge of absorption, by 0.7 eV on average, and was usually too wide.", "The remaining notes are on the crystal's structure and ground state.", "In our tests on oxides, the gap in r²SCAN with a U missed measured ones by 0.5 eV on average, and was about as often too wide as too narrow.", "r²SCAN+U can choose the wrong magnetic order, or give one to a crystal that really has none.", "With a U, an order of the d orbitals can distort a crystal far more than it really does."], "caution": "Some of these results are doubtful; see the notes after them.", "values": {"refractive_index_at_long_wavelengths": 2.13, "electronic_permittivity": 4.56, "refractive_index_at_589_nm": 2.23, "refractive_index_at_589_nm_by_polarisation": {"at 61° from b": 2.01, "at 21° from c": 2.28, "at 26° from a": 2.38}, "birefringence_at_long_wavelengths": 0.288, "birefringence_at_589_nm": 0.372, "abbe_number": 13, "onset_of_direct_absorption_at_1_per_μm_eV": 3.23, "onset_above_band_gap_eV": 0.08, "onset_of_direct_absorption_at_10_per_μm_eV": 3.31, "direct_absorption_at_589_nm_per_μm": 0, "efficiency_of_an_ideal_solar_cell_0.5_μm_thick_by_direct_absorption_percent": 2.6}, "structure": {"cell": {"a": 5.08, "b": 5.136, "c": 5.46, "alpha": 62.25, "beta": 89.51, "gamma": 61.36}, "sites": [["Zn", "1a", 0, 0, 0], ["Co", "1a", 0.2677, 0.4615, 0.8158], ["Co", "1a", 0.7824, 0.4331, 0.3636], ["Sb", "1a", 0.4748, 0.0449, 0.439], ["O", "1a", 0.0738, 0.5222, 0.1682], ["O", "1a", 0.2024, 0.9317, 0.6584], ["O", "1a", 0.3899, 0.941, 0.1521], ["O", "1a", 0.5814, 0.2403, 0.6328], ["O", "1a", 0.6865, 0.2511, 0.1632], ["O", "1a", 0.8598, 0.5715, 0.6217]], "relaxed_in": "r²SCAN+U (U = 2.3 eV on Co)", "starting_structure": "a calculated one from the Alexandria database"}, "ground_state": {"method": "r²SCAN+U", "program": "dft", "energy_above_hull_meV_per_atom": 97, "magnetic_order": "antiferromagnetic"}, "notes_on_the_results": {"notes": ["Every transition is moved up by 2.37 eV, which makes the least direct gap 3.23 eV, as in HSE06. The band gap in HSE06 is 3.14 eV, and without phonons nothing is absorbed between the two.", "The transition across r²SCAN+U's least direct gap is weak: its Kane energy 2|p|²/m is 0.03 eV, as a mean over polarisations. No transition at that point up to 3.0 eV higher has a mean Kane energy of 1 eV. But absorption is strong just above that gap, so the transition across the least direct gap doesn't describe the edge.", "The polarisations' onsets lie close together: their spread, from where one reaches 1 per μm to where all do, is 0.04 eV.", "Up to 10 eV, the mean ε₂, smoothed by 0.1 eV, has peaks of 4.1 at 3.7 eV, 2.4 at 5.1 eV and 3.2 at 7.2 eV.", "Sunlight (AM1.5G) offers 1.2 mA/cm² above the band gap of 3.14 eV, of which a film 500 nm thick on a mirror, with no reflection at its front, absorbs 1.0 by direct transitions. With only the radiative loss of a perfect absorber with that gap, a film's efficiency would be 2.6%. That is as uncertain as the absorption near the edge.", "The shift exceeds the gap that it corrects, so the strength of the absorption near the edge is uncertain. Where that absorption is strong, the index is uncertain too, even at long wavelengths. In a magnet one shift for all transitions is crude, and those within an ion's own shell, which colour many such crystals, are missing. If p, d or f levels of Sb form a band edge, spin–orbit coupling mixes them, which can brighten a weak or forbidden transition, though not one that parity forbids.", "In HSE06's run a moment on Co fell from 1.95 to 0.01 μB. In many like cases that we examined, a state that kept its moment lay lower in HSE06, so this gap may be a higher state's, and far off.", "The remaining notes are on the crystal's structure and ground state.", "The crystal's relaxation began in space group R3 with 10 atoms in the primitive cell, and didn't keep that symmetry."]}, "run_times": {"this_property": ["HSE06 single point with band energies, 2 runs (20 atoms, 32 k-points, bands at 4 k-points, spin-polarised): 1.8 to 2.1 min each on 16 vCPUs (AMD EPYC).", "PBEsol+U single point, 2 runs (20 atoms, 18 k-points, spin-polarised): 16 to 34 s each on 4 vCPUs (AMD EPYC).", "PBEsol+U search for the lowest filling of the orbitals (20 atoms, 18 k-points, spin-polarised, light settings): 6.1 min on 4 vCPUs (AMD EPYC).", "r²SCAN+U single point with independent-particle optics (20 atoms, 192 k-points, 168 bands, k·p interpolation between the k-points, spin-polarised): 3.0 min on 16 vCPUs (AMD EPYC).", "r²SCAN+U single point with independent-particle optics (20 atoms, 192 k-points, 1 k-point for the optics, 45 empty bands, spin-polarised): 4.3 min on 16 vCPUs (AMD EPYC).", "Together these used 3.5 vCPU-hours."]}}